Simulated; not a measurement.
{"formula": "Ba3Ga2As4", "space_group": "C2/c", "property": "refractive index and optical absorption", "method": {"name": "r²SCAN+rVV10 by independent particles, moved to HSE06's gap, without excitons, local fields, phonons or spin–orbit coupling", "program": "dft", "known_error": "In our tests on 54 crystals with direct gaps over 1.2 eV, it missed the refractive index measured below the gap by 3% on average, while Abbe numbers were about a quarter too high, and absorption near the edge was often only half the measured."}, "notes": ["The onsets share the error of HSE06's gap. In our tests on 150 semiconductors to which it gave 1 to 4 eV, HSE06 missed the measured gap by 0.3 eV on average, and was up to about 1 eV too narrow in ionic ones.", "The remaining notes are on the crystal's structure and ground state.", "The gap in r²SCAN+rVV10 is typically 20 to 30% too narrow, by our tests."], "structure": {"cell": {"a": 13.88, "b": 10.774, "c": 7.183, "beta": 94.09}, "sites": [["Ba", "4e", 0, 0.1028, 0.25], ["Ba", "8f", 0.131, 0.3743, 0.5767], ["Ga", "8f", 0.203, 0.1206, 0.9343], ["As", "8f", 0.1205, 0.3174, 0.0319], ["As", "8f", 0.1628, 0.0771, 0.596]], "relaxed_in": "r²SCAN+rVV10", "starting_structure": "a guess, made by putting other elements into another crystal's structure, and relaxing or resizing it with learned potentials"}, "values": {"refractive_index_at_long_wavelengths": 3.13, "electronic_permittivity": 9.78, "refractive_index_at_589_nm": 4.02, "refractive_index_at_589_nm_by_polarisation": {"at 43° from a": 3.84, "at 39° from c": 4.01, "along b": 4.21}, "birefringence_at_long_wavelengths": 0.192, "birefringence_at_589_nm": 0.374, "abbe_number": null, "onset_of_direct_absorption_at_1_per_μm_eV": 1.78, "onset_above_band_gap_eV": 0.35, "onset_of_direct_absorption_at_10_per_μm_eV": 2.02, "direct_absorption_at_589_nm_per_μm": 16, "efficiency_of_an_ideal_solar_cell_0.5_μm_thick_by_direct_absorption_percent": 25.2}, "ground_state": {"method": "r²SCAN+rVV10", "program": "dft", "energy_above_hull_meV_per_atom": 12, "magnetic_order": "none"}, "notes_on_the_results": {"notes": ["Every transition is moved up by 0.26 eV, which makes the least direct gap 1.46 eV, as in HSE06. The band gap in HSE06 is 1.43 eV, and without phonons nothing is absorbed between the two.", "The transition across r²SCAN+rVV10's least direct gap, at Γ, is weak: its Kane energy 2|p|²/m is 0.81 eV, as a mean over polarisations. The first transition at that point whose mean Kane energy is 1 eV or more lies 0.38 eV higher.", "Direct absorption that is under 1 per μm, but can still matter in a thick piece, begins at the least direct gap of 1.46 eV.", "Some polarisation reaches 1 per μm at 1.49 eV, and at 1.81 eV all of them do, a spread of 0.32 eV. The first polarisation lies at 14° from c and the last along b, 90° apart.", "Up to 8 eV, the mean ε₂, smoothed, has a peak of 13 at 3.8 eV.", "Light of 589 nm lies above the direct gap, so the index there is the real part of a complex one, which we haven't tested and which can change fast with the wavelength. The mean index doesn't rise from 656 nm to 486, where it is 3.93 and 3.86, so it has no Abbe number.", "Sunlight (AM1.5G) offers 31.7 mA/cm² above the band gap of 1.43 eV, of which a film 500 nm thick on a mirror, with no reflection at its front, absorbs 24.3. With only the radiative loss of a perfect absorber with that gap, a film's efficiency would be 25.2%."]}, "run_times": {"this_property": ["HSE06 single point with band energies (18 atoms, 36 k-points, bands at 6 k-points): 66 s on 32 vCPUs (AMD EPYC).", "r²SCAN+rVV10 single point with independent-particle optics, 2 runs (18 atoms, 30 k-points): 61 s (1 k-point for the optics, 59 empty bands) and 25 min (124 empty bands) on 4 vCPUs (AMD EPYC).", "Together these used 2.3 vCPU-hours."]}}